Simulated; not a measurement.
{"formula": "Al(OH)3", "space_group": "P2_1/c", "property": "orbital make-up of the electronic states", "method": {"name": "r²SCAN+rVV10, with Löwdin's projections of the states", "program": "our DFT code", "known_error": "In our tests on 61 crystals, our DFT code and VASP agreed within 0.05 eV on a centre and 1 point on a share nine times in ten, but another choice of orbitals often changes a share by 10 to 60% of itself, and typically moves a centre by 0.1 eV, or by 0.3 for an early metal's d and 0.7 for a metal's p."}, "notes": ["Our DFT code projects the states on free atoms' orbitals, made orthogonal by Löwdin's method, and our own script averages over energy, so counts and shares are approximate.", "A shell's centre is the mean energy of the middle 80% of its filled states, over all its element's atoms, and its marks are the means around their 10% and 90% points. Its count includes its share of the bonds, so a formally empty shell has one too.", "What a shell has below the lowest energy that is counted, as in the 2s bands of N, O and F, is left out, so its count can be short.", "Energies are from the valence-band top, and states are counted down to −12 eV. A shell may have gaps between its marks, so its centre is a mean and needn't be a level. Weight in a distant band can pull a mark far out, and the centre too.", "The shares of the highest filled and the lowest empty state are means over any states that are degenerate with them. Those within 0.3 eV can differ, since a flatter band nearby can outweigh that state.", "The remaining notes are on the crystal's structure and ground state.", "A real form can lie above another if it is made at high pressure or temperature. DFT can also misrank two forms, as r²SCAN puts rutile above anatase, and hcp Co above bcc.", "The gap in r²SCAN+rVV10 is typically 20 to 30% too narrow, by our tests."], "caution": "Some of these results are doubtful; see the notes after them.", "structure": {"cell": {"a": 5.026, "b": 8.605, "c": 10.503, "beta": 118.28}, "sites": [["Al", "4e", 0.0298, 0.1653, 0.5035], ["Al", "4e", 0.4635, 0.6678, 0.4966], ["O", "4e", 0.1627, 0.6929, 0.8826], ["O", "4e", 0.2453, 0.1765, 0.3954], ["O", "4e", 0.2436, 0.5097, 0.1131], ["O", "4e", 0.2535, 0.6721, 0.6087], ["O", "4e", 0.2603, 0.0114, 0.8877], ["O", "4e", 0.3389, 0.1913, 0.1178], ["H", "4e", 0.0263, 0.7319, 0.7862], ["H", "4e", 0.0593, 0.0395, 0.8708], ["H", "4e", 0.2579, 0.5057, 0.2091], ["H", "4e", 0.2935, 0.0957, 0.1509], ["H", "4e", 0.3333, 0.0802, 0.3849], ["H", "4e", 0.386, 0.7044, 0.7084]], "relaxed_in": "r²SCAN+rVV10", "starting_structure": "a measured one from the Crystallography Open Database"}, "values": {"filled_shells": {"Al 3p": {"electrons_per_atom": 0.7, "centre_eV": -3.81, "lower_mark_eV": -6.5, "upper_mark_eV": -1.5}, "O 2p": {"electrons_per_atom": 5.1, "centre_eV": -2.67, "lower_mark_eV": -6.2, "upper_mark_eV": -0.4}, "H 1s": {"electrons_per_atom": 0.3, "centre_eV": -5.54, "lower_mark_eV": -6.9, "upper_mark_eV": -3.0}}, "shares_within_0.3_eV_of_the_valence_band_top_percent": {"O 2p": 98, "the rest": 1}, "shares_within_0.3_eV_of_the_conduction_band_bottom_percent": {"H 1s": 43, "O 2p": 5, "Al 3p": 2, "the rest": 50}, "shares_of_the_highest_filled_state_percent": {"O 2p": 98, "the rest": 1}, "shares_of_the_lowest_empty_state_percent": {"H 1s": 44, "O 2p": 3, "the rest": 52}}, "ground_state": {"method": "r²SCAN+rVV10", "program": "our DFT code", "energy_above_hull_meV_per_atom": 12, "magnetic_order": "none"}, "notes_on_the_results": {"notes": ["The rest of the states lies in shells that aren't named, such as most elements' outer s, or in no orbital, as between the atoms. At the conduction-band bottom it is so large that the named shells are a poor description.", "The remaining notes are on the crystal's structure and ground state.", "The crystal lies 12 meV per atom above another structure of this formula, one from the Materials Project in space group P2_12_12_1."]}, "run_times": {"this_property": ["Our DFT code, r²SCAN+rVV10 single point with density of states (56 atoms, 45 k-points, 462-point k-mesh for the density of states): 77 s on 16 vCPUs (AMD EPYC)."]}}